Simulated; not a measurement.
{"formula": "La12Co6Sb", "space_group": "Im-3", "property": "orbital make-up of the electronic states", "method": {"name": "r²SCAN, with Löwdin's projections of the states", "program": "our DFT code", "known_error": "In our tests on 61 crystals, our DFT code and VASP agreed within 0.05 eV on a centre and 1 point on a share nine times in ten, but another choice of orbitals often changes a share by 10 to 60% of itself, and typically moves a centre by 0.1 eV, or by 0.3 for an early metal's d and 0.7 for a metal's p."}, "notes": ["Our DFT code projects the states on free atoms' orbitals, made orthogonal by Löwdin's method, and our own script averages over energy, so counts and shares are approximate.", "A shell's centre is the mean energy of the middle 80% of its filled states, over all its element's atoms, and its marks are the means around their 10% and 90% points. Its count includes its share of the bonds, so a formally empty shell has one too.", "Energies are from the Fermi level, and states are counted down to −12 eV, or −17 for La 5d, Sb 5s and Sb 5p. A shell may have gaps between its marks, so its centre is a mean and needn't be a level. Weight in a distant band can pull a mark far out, and the centre too.", "Densities of states are of both spins, and are converged to about 5%, except beside narrow peaks and in dips. Those at the Fermi level are averaged over about 0.1 eV, so beside a steep edge they take in its tail.", "The rest of the states lies in shells that aren't named, such as most elements' outer s, or in no orbital, as between the atoms. Most metals' empty p shells aren't projected on, so their neighbours' counts and shares take in part of that weight.", "The d shell of La is wide enough to take in part of the neighbours' states, so its weight in the filled states and at the Fermi level can be too high.", "The f shell of La is empty in the free atom, so its count is mixed in from other states, and its weight in the filled states and at the Fermi level depends much on the projection.", "These states are calculated without spin–orbit coupling, which would split Sb 5p.", "The remaining notes are on the crystal's structure and ground state.", "r²SCAN puts the magnetic metals Cr, Fe and Co too low in energy beside many of their compounds, so one that has been made can seem unstable, most of all where that element is among its competing phases.", "r²SCAN can give a metal moments that are too large, or that the real one lacks, and can choose the wrong order."], "caution": "The crystal's structure or ground state is in some doubt; see the notes after the results.", "values": {"filled_shells": {"La 5d": {"electrons_per_atom": 2.3, "centre_eV": -1.59, "lower_mark_eV": -3.1, "upper_mark_eV": -0.4}, "La 4f": {"electrons_per_atom": 0.2, "centre_eV": -1.27, "lower_mark_eV": -2.6, "upper_mark_eV": -0.3}, "Co 3d": {"electrons_per_atom": 7.9, "centre_eV": -1.72, "lower_mark_eV": -2.8, "upper_mark_eV": -0.7}, "Sb 5s": {"electrons_per_atom": 1.6, "centre_eV": -9.27, "lower_mark_eV": -9.3, "upper_mark_eV": -8.4}, "Sb 5p": {"electrons_per_atom": 3.8, "centre_eV": -2.57, "lower_mark_eV": -3.1, "upper_mark_eV": -1.1}}, "states_at_the_fermi_level_per_eV_per_atom": 0.65, "mean_states_per_eV_per_atom_in_ranges_from_the_fermi_level": {"−1.5 to 0 eV": 1.35, "−0.3 to 0 eV": 0.64, "0 to 0.3 eV": 0.86, "0 to 1.5 eV": 1.32}, "shares_at_the_fermi_level_percent": {"La 5d": 57, "Co 3d": 20, "La 4f": 6, "Sb 5p": 1, "the rest": 16}, "states_at_the_fermi_level_per_eV_per_atom_of_its_element": {"La 5d": 0.58, "La 4f": 0.057, "Co 3d": 0.42, "Sb 5s": 0.023, "Sb 5p": 0.15}}, "structure": {"cell": {"a": 10.201}, "sites": [["La", "24g", 0, 0.1929, 0.3117], ["Co", "12e", 0.1114, 0, 0.5], ["Sb", "2a", 0, 0, 0]], "relaxed_in": "r²SCAN", "starting_structure": "a calculated one from the Alexandria database"}, "ground_state": {"method": "r²SCAN", "program": "our DFT code", "energy_above_hull_meV_per_atom": 75, "magnetic_order": "ferrimagnetic"}, "notes_on_the_results": {"notes": ["Within 1.5 eV of the Fermi level the density of states, per eV and atom and averaged over about 0.1 eV, is highest (2.08) at −1.35 eV. It stays above half of that from −2.48 to −0.43 eV, which reaches beyond those 1.5 eV. Within 1.5 eV of the Fermi level it is lowest (0.64) at −0.20 eV.", "The remaining notes are on the crystal's structure and ground state.", "A non-collinear magnetic order, of which none was calculated, is likely to be lower."]}, "run_times": {"this_property": ["Our DFT code, r²SCAN single point with density of states (19 atoms, 5×5×5 k-mesh, 9×9×9 k-mesh for the density of states, spin-polarised): 4.0 min on 16 vCPUs (AMD EPYC)."]}}